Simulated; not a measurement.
{"material": "amorphous W₃₈Mo₃₆B₂₆", "family": "amorphous metals", "design": {"base": "Mo", "second": "B", "second_percent": 26, "third": "W", "third_percent": 38, "fourth": null, "fourth_percent": 0}, "nominal_atomic_percent": {"B": 26.0, "Mo": 36.0, "W": 38.0}, "method": "One cell of this glass, which learned potentials quenched from the melt and DFT then relaxed. One cell's values scatter about the glass's. So fast a quench leaves more disorder than a real glass has, and the composition may really crystallise or unmix. VASP then calculated the cells in r²SCAN at one k-point, without spin. A cell counts as relaxed if no force is over 0.15 eV/Å. For the moduli, our DFT code relaxed the atoms of this cell further, to a tolerance of 0.01 eV/Å, in r²SCAN at one k-point, at VASP's volume and with spin treated as in VASP. No atom moved by more than 0.06 Å. Our DFT code then relaxed the atoms again under each of six strains, at ±1%. A cell gives no moduli if an atom then moves by over 0.15 Å. One k-point is coarse for a metal, so a finer mesh could move the moduli either way. The moduli are Voigt's averages, an upper bound. Neighbours are counted within the mean of their solid-angle shells (but within 0.4 Å of the sum of their covalent radii for a pair of B or P with B, Si, P or Ge), and their means are over the atoms. The mean bond length averages each kind of bond's median. The formation energy is from the elements' crystals and molecules, whose runs had their own cutoff and k-meshes, with no correction.", "check_against_measurements": {"summary": "Against measurements on amorphous metals, this method's mean error, and its root-mean-square error in a change, were: density 3% high and 9% (31 cases); Young's modulus 9% low and 17% (58 cases, and 2 with no value). Over amorphous materials of all sorts, they were 1% high and 2% for 50 bond lengths, and 1% high and 13% for 53 coordination numbers. No formation energy or thermal conductivity was compared. Magnetisations were compared almost only for alloys rich in Fe, Co and Ni. The spins start parallel, so a dilute alloy can keep a moment here and really be no ferromagnet, as Co₄₅Y₅₅ did, with 0.12 T. Moduli for which DFT relaxed the atoms under strain, as here, weren't compared with measurements. In those that were, a learned potential proposed how the atoms shift, which relaxes them less fully, and so gives stiffer values. So this record's method is probably further below measured moduli, on average, than that comparison shows.", "properties": {"density": {"bar": "missed, with an error in a change of 9%, against a bar of 5.5% and 80% for predicting no change", "least_change_taken_as_resolved": "10%"}, "Young's modulus": {"bar": "unchecked", "least_change_taken_as_resolved": "22%"}}}, "atoms_in_the_cell": {"B": 26, "Mo": 36, "W": 38}, "density_g_per_cm3": 13.121, "youngs_modulus_gpa": 199.962, "mean_coordination": 11.98, "mean_bond_length_angstrom": 2.688, "formation_energy_ev_per_atom": 0.113, "bulk_modulus_gpa": 269.633, "shear_modulus_gpa": 72.639, "failures": [], "structure_from_the_learned_potential": {"cubic_cell_side_angstrom": 11.091, "positions_angstrom": {"B": [[4.546, 3.735, 3.305], [8.481, 7.093, 8.136], [1.544, 8.671, 2.958], [8.541, 10.653, 3.409], [6.021, 2.264, 8.99], [5.202, 4.43, 6.684], [2.031, 2.349, 0.019], [2.792, 10.949, 5.396], [2.301, 5.714, 1.257], [7.272, 8.306, 10.61], [7.307, 10.119, 9.931], [3.991, 10.926, 9.935], [6.608, 9.889, 6.508], [9.427, 0.241, 2.021], [3.562, 7.286, 5.272], [1.161, 4.805, 9.309], [9.614, 5.237, 0.21], [5.585, 8.918, 2.27], [5.623, 4.822, 0.154], [0.092, 8.058, 10.559], [10.79, 3.069, 5.245], [0.201, 2.111, 10.512], [9.164, 5.961, 5.093], [7.718, 3.723, 8.831], [8.149, 5.413, 1.094], [2.269, 3.821, 6.532]], "Mo": [[2.561, 3.533, 2.22], [5.104, 2.761, 1.461], [8.745, 3.506, 4.572], [9.804, 3.506, 9.541], [10.144, 1.069, 4.101], [6.889, 2.843, 6.877], [5.297, 9.417, 11.034], [9.2, 8.701, 9.453], [6.86, 4.581, 2.663], [7.592, 1.585, 2.465], [6.466, 8.421, 8.45], [5.112, 0.388, 5.524], [0.122, 4.444, 7.19], [8.201, 7.466, 3.381], [3.585, 7.86, 1.416], [10.3, 7.354, 6.722], [1.804, 9.514, 0.754], [4.542, 9.075, 6.289], [4.894, 6.732, 10.098], [4.418, 5.485, 1.938], [6.435, 7.044, 1.246], [3.945, 2.085, 9.7], [10.414, 0.521, 9.023], [5.702, 11.067, 8.268], [3.514, 1.613, 3.837], [9.375, 3.227, 1.515], [1.632, 8.925, 5.404], [1.53, 2.006, 5.649], [5.484, 0.147, 2.562], [0.591, 7.08, 1.445], [0.508, 10.965, 6.652], [10.462, 10.088, 0.105], [10.495, 6.256, 9.402], [7.316, 3.292, 11.004], [8.649, 10.162, 7.417], [0.941, 4.952, 4.848]], "W": [[8.624, 5.064, 7.278], [3.369, 0.632, 1.062], [7.813, 0.678, 5.496], [4.942, 6.635, 6.965], [0.515, 1.147, 1.394], [5.348, 7.192, 3.934], [8.936, 1.099, 0.07], [9.699, 9.617, 5.141], [9.156, 7.524, 0.76], [7.533, 7.7, 6.071], [3.05, 0.059, 7.657], [1.986, 6.895, 6.839], [2.003, 6.79, 10.182], [1.42, 11.002, 3.557], [7.983, 1.35, 8.752], [3.749, 4.784, 5.025], [9.818, 5.448, 2.743], [5.639, 4.453, 8.887], [2.449, 6.634, 3.489], [7.708, 5.977, 9.942], [3.249, 4.363, 10.732], [3.681, 9.55, 3.592], [7.707, 9.83, 1.359], [4.127, 2.516, 6.956], [1.462, 2.613, 8.554], [10.453, 9.484, 2.646], [6.809, 5.292, 5.292], [3.183, 4.967, 8.15], [0.311, 3.124, 3.13], [0.624, 4.241, 0.394], [10.99, 7.295, 4.133], [6.003, 2.592, 4.39], [1.706, 0.283, 9.927], [6.119, 0.837, 10.92], [3.578, 8.854, 8.931], [6.687, 9.551, 4.249], [9.789, 2.132, 6.873], [0.898, 8.916, 8.655]]}}, "structure_relaxed_by_dft": {"cubic_cell_side_angstrom": 11.071, "positions_angstrom": {"B": [[4.504, 3.702, 3.237], [8.462, 7.069, 8.106], [1.484, 8.673, 3.033], [8.5, 10.631, 3.37], [5.674, 1.912, 8.509], [5.225, 4.431, 6.804], [1.995, 2.277, 11.061], [2.829, 10.918, 5.324], [2.406, 5.868, 1.098], [7.347, 8.325, 10.568], [7.344, 10.135, 9.787], [3.944, 10.771, 9.863], [6.572, 9.872, 6.448], [9.408, 0.225, 1.979], [3.561, 7.178, 5.391], [1.234, 4.84, 9.261], [9.629, 5.214, 0.28], [5.573, 8.986, 2.235], [5.741, 4.899, 0.241], [0.102, 8.016, 10.59], [10.822, 2.975, 5.269], [0.221, 2.065, 10.485], [9.2, 5.959, 5.104], [7.801, 3.898, 8.827], [8.15, 5.52, 1.178], [2.248, 3.964, 6.499]], "Mo": [[2.484, 4.093, 2.497], [5.047, 2.84, 1.25], [8.881, 3.59, 4.632], [9.852, 3.549, 9.548], [10.106, 1.022, 4.111], [6.888, 2.96, 6.861], [5.391, 9.401, 10.931], [9.23, 8.641, 9.34], [6.822, 4.625, 2.673], [7.568, 1.59, 2.464], [6.486, 8.33, 8.418], [5.087, 0.443, 5.451], [0.107, 4.407, 7.144], [8.188, 7.44, 3.354], [3.613, 8.01, 1.334], [10.273, 7.431, 6.741], [1.605, 9.366, 0.728], [4.472, 9.082, 6.235], [4.971, 6.646, 10.081], [4.484, 5.567, 1.972], [6.444, 7.141, 1.268], [3.827, 1.91, 9.66], [10.342, 0.552, 8.952], [5.614, 10.871, 8.26], [3.406, 1.658, 3.732], [9.5, 3.161, 1.615], [1.681, 8.876, 5.513], [1.567, 1.965, 5.738], [5.404, 0.23, 2.451], [0.549, 6.959, 1.538], [0.356, 10.801, 6.597], [10.348, 10.108, 0.033], [10.521, 6.217, 9.418], [7.53, 3.422, 0.041], [8.525, 10.264, 7.478], [0.865, 4.886, 4.785]], "W": [[8.672, 5.116, 7.235], [3.352, 0.376, 0.944], [7.837, 0.714, 5.447], [4.997, 6.611, 6.983], [0.516, 1.041, 1.367], [5.329, 7.255, 3.942], [8.899, 1.163, 0.051], [9.562, 9.546, 5.113], [9.166, 7.531, 0.725], [7.522, 7.696, 6.042], [2.861, 11.046, 7.608], [1.95, 6.724, 6.92], [2.022, 6.784, 10.152], [1.359, 10.965, 3.569], [7.824, 1.559, 8.778], [3.759, 4.774, 5.063], [9.801, 5.414, 2.792], [5.634, 3.982, 9.214], [2.52, 6.746, 3.545], [7.728, 5.964, 9.927], [3.276, 4.283, 10.802], [3.658, 9.577, 3.557], [7.645, 9.878, 1.35], [4.092, 2.51, 6.925], [1.506, 2.665, 8.616], [10.378, 9.407, 2.604], [6.79, 5.266, 5.28], [3.367, 4.941, 8.212], [0.494, 2.891, 3.18], [0.688, 4.177, 0.385], [11.017, 7.28, 4.213], [5.971, 2.607, 4.327], [1.639, 0.219, 9.953], [6.107, 0.952, 10.792], [3.566, 8.736, 8.871], [6.635, 9.613, 4.198], [9.712, 2.11, 6.892], [0.884, 8.905, 8.635]]}}, "run_times": ["tight r²SCAN relaxation in our DFT code, 6 runs (100 atoms): 22 to 42 s each on 16 vCPUs (AMD EPYC).", "r²SCAN relaxations in our DFT code at a strain of each sign, 23 runs (100 atoms): 51 to 137 s each on 16 vCPUs (AMD EPYC, Intel Xeon)."]}